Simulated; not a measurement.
{"formula": "MgHgSeS", "space_group": "R3m", "property": "Seebeck coefficient against doping and temperature", "of": {"carriers": "holes"}, "method": {"name": "Boltzmann equation at a constant relaxation time, on HSE06's bands with spin–orbit coupling, as our own script fitted them to its levels and r²SCAN's", "program": "The DFT code and BoltzTraP2 26.3.1", "known_error": "In our tests on 16 doped crystals with gaps under 1 eV in r²SCAN, it missed 66 measured coefficients by 20 μV/K in the median, and nine in ten by under 70."}, "notes": ["BoltzTraP2 interpolated the bands from 144 k-points that symmetry leaves distinct, and misses further points near the edges by about 1 meV.", "Each mass is that of one parabolic band with as many holes and the same conductivity or Seebeck coefficient.", "While one sign of carrier conducts, the coefficient depends on how the relaxation time changes with energy, and not on its length. The second set of values has scattering in proportion to the density of states, which in doped crystals missed measurements by more, nearly always falling short, and sometimes had the wrong sign.", "Doping only moves the Fermi level in the static crystal's bands, which is crude at 10²¹ per cm³. Phonon drag and polarons are left out, and whether the crystal can be so doped or so heated isn't calculated.", "The remaining notes are on the crystal's structure and ground state.", "Without spin–orbit coupling, a narrow gap in r²SCAN+rVV10 of a compound of Sb, Te, Hg or Tl can be too wide as well as too narrow."], "caution": "Some of these results are doubtful; see the notes after them.", "structure": {"cell": {"a": 4.172, "c": 20.421}, "sites": [["Mg", "3a", 0, 0, 0], ["Hg", "3a", 0, 0, 0.4888], ["Se", "3a", 0, 0, 0.8739], ["S", "3a", 0, 0, 0.3639]], "relaxed_in": "r²SCAN+rVV10", "starting_structure": "a calculated one from the Alexandria database"}, "values": {"net_doping_per_cm3": [1e+18, 1e+19, 1e+20, 1e+21], "seebeck_coefficient_microvolt_per_K": {"300 K": [443, 254, 109, 43], "600 K": [564, 368, 190, 80], "900 K": [632, 439, 251, 110]}, "seebeck_coefficient_with_scattering_by_density_of_states_microvolt_per_K": {"300 K": [356, 169, 43, 20], "600 K": [473, 278, 110, 43], "900 K": [482, 349, 168, 65]}, "seebeck_coefficient_by_axis_microvolt_per_K": {"a": {"300 K": [444, 254, 109, 43], "600 K": [564, 368, 190, 80], "900 K": [633, 439, 251, 110]}, "c": {"300 K": [434, 243, 95, 38], "600 K": [558, 362, 190, 76], "900 K": [587, 441, 256, 117]}}, "conductivity_over_relaxation_time_1e18_per_ohm_m_s": {"300 K": [0.062, 0.59, 4.4, 26], "600 K": [0.043, 0.42, 3.7, 26], "900 K": [0.035, 0.35, 3.3, 26]}, "conductivity_over_relaxation_time_by_axis_1e18_per_ohm_m_s": {"a": {"300 K": [0.091, 0.86, 6.5, 38], "600 K": [0.063, 0.62, 5.5, 38], "900 K": [0.052, 0.51, 4.8, 38]}, "c": {"300 K": [0.0042, 0.04, 0.26, 1.8], "600 K": [0.0027, 0.026, 0.22, 1.7], "900 K": [0.0022, 0.022, 0.2, 1.7]}}, "undoped_seebeck_coefficient_microvolt_per_K": {"600 K": -617, "900 K": -434}, "undoped_seebeck_coefficient_with_scattering_by_density_of_states_microvolt_per_K": {"600 K": -937, "900 K": -629}, "undoped_seebeck_coefficient_by_axis_microvolt_per_K": {"a": {"600 K": -513, "900 K": -360}, "c": {"600 K": -986, "900 K": -685}}, "undoped_conductivity_over_relaxation_time_1e18_per_ohm_m_s": {"600 K": 6.6e-05, "900 K": 0.0047}, "undoped_conductivity_over_relaxation_time_by_axis_1e18_per_ohm_m_s": {"a": {"600 K": 7.8e-05, "900 K": 0.0054}, "c": {"600 K": 4.3e-05, "900 K": 0.0032}}, "undoped_carriers_of_each_sign_per_cm3": {"600 K": 280000000000000.0, "900 K": 2.2e+16}, "fermi_level_below_the_valence_band_top_eV": {"300 K": [-0.07, 0.0, 0.09, 0.3], "600 K": [-0.21, -0.09, 0.05, 0.29], "900 K": [-0.38, -0.2, 0.0, 0.28]}, "conductivity_mass_in_electron_masses": {"300 K": [0.46, 0.48, 0.64, 1.1], "600 K": [0.66, 0.67, 0.76, 1.1], "900 K": [0.8, 0.81, 0.86, 1.1]}, "seebeck_mass_in_electron_masses": {"300 K": [0.68, 0.7, 0.86, 1.4], "600 K": [0.86, 0.87, 0.94, 1.4], "900 K": [1.0, 1.0, 1.1, 1.3]}, "highest_power_factor_over_relaxation_time_1e10_W_per_m_K2_s": {"300 K": 5.3, "600 K": 17, "900 K": 32}, "doping_at_that_power_factor_per_cm3": {"300 K": 7e+19, "600 K": 1e+21, "900 K": 1e+21}, "seebeck_coefficient_at_that_power_factor_microvolt_per_K": {"300 K": 130, "600 K": 80, "900 K": 110}, "with_a_coefficient_of_at_least_100_microvolt_per_K": {"highest_power_factor_over_relaxation_time_1e10_W_per_m_K2_s": {"600 K": 15}, "doping_at_that_power_factor_per_cm3": {"600 K": 5e+20}, "seebeck_coefficient_at_that_power_factor_microvolt_per_K": {"600 K": 100}}, "gap_of_these_bands_eV": 1.12}, "ground_state": {"method": "r²SCAN+rVV10", "program": "dft", "energy_above_hull_meV_per_atom": 99, "magnetic_order": "none"}, "notes_on_the_results": {"notes": ["The bands are r²SCAN's, corrected by a fit to HSE06's own levels at 58 k-points. Near the edges the fit misses a point that is left out of it by about 3 meV, on average.", "The bands have a gap of 1.12 eV, against a gap of 0.70 eV in r²SCAN with spin–orbit coupling.", "Within 0.3 eV of their top, the valence bands have maxima at Γ (one valley) and at Γ (one valley, 0.21 eV lower).", "The undoped values hang on the gap, and the coefficient above all on the assumption that electrons and holes have the same relaxation time. At 600 and 900 K they hold only for a perfect crystal, since a real one's defects can outnumber so few carriers. At 600 K the coefficient can be tens of μV/K off, since the sums count no state over 18 kT from the Fermi level. At 300 K the gap is too wide for the sums to give them.", "The values without an axis are for grains of all orientations side by side. It can conduct under 5% as well along c as it does at best, so the coefficient there is of little use, and a few carriers of the other sign can set it.", "The highest power factor is sought among the dopings of 10¹⁷ to 10²¹ per cm³ that give the coefficient the carriers' own sign, and leave the Fermi level within 0.5 eV of the gap. At 600 and 900 K it is still rising at one of those limits. At 600 K its coefficient is under 100 μV/K in size, so the carriers' own conduction of heat would leave a poor thermoelectric."]}, "run_times": {"this_property": ["r²SCAN single point, 2 runs (4 atoms): 7 s (108 k-points) and 9 s (392 k-points) on 4 vCPUs (AMD EPYC).", "r²SCAN single point with band energies, 3 runs (4 atoms, 256 k-points): from 5 s (bands at 15 k-points) to 17 s (bands at 150 k-points) on 4 vCPUs (AMD EPYC), summing to 30 s.", "r²SCAN+SOC single point with band energies, 5 runs (4 atoms, 196 k-points): from 11 s (bands at 12 k-points) to 29 s (bands at 52 k-points) on 4 vCPUs, summing to 82 s.", "Gaussian-process model of a hybrid's correction to the bands, 3 runs: 2 s each on 4 vCPUs (AMD EPYC), summing to 6 s.", "HSE06+SOC single point with band energies, 2 runs (4 atoms, 64 k-points, light settings): 70 s (bands at 20 k-points) and 3.0 min (bands at 28 k-points) on 16 vCPUs (AMD EPYC).", "BoltzTraP2, band interpolation and Boltzmann transport (4 atoms, 8 bands, 144 irreducible k-points): 18 s on 4 vCPUs (AMD EPYC).", "BoltzTraP2, band interpolation and search for valleys (4 atoms, 8 bands, 144 irreducible k-points): 19 s on 4 vCPUs (AMD EPYC).", "Together these used 77 vCPU-minutes."]}}